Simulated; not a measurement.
{"formula": "Ca2YWO6", "space_group": "C2/m", "property": "band gap", "method": {"name": "HSE06, without phonons or spin–orbit coupling", "program": "dft", "known_error": "In our one test on a magnet of a 4d or 5d metal HSE06's gap was about 2 eV wider than the measured one, and in 44 magnetic insulators of 3d metals it missed by 0.7 eV on average."}, "notes": ["Whether the gap is direct is judged in the zone of the magnetic cell, which is twice as large as the crystal's primitive cell and folds its bands.", "Spin–orbit coupling, which is left out, may change this gap.", "An atomic sphere holds only a third to three quarters of a 4d or 5d ion's spin.", "The remaining notes are on the crystal's structure and ground state.", "The gap in r²SCAN+U may be too narrow, but a U on Mo or W can also open a gap in a crystal that is really a metal.", "The magnetic orders were compared without spin–orbit coupling, which is strong on W, and can change which is lowest.", "r²SCAN+U can choose the wrong magnetic order, or give one to a crystal that really has none.", "A U can give moments to a compound with one d electron that really has none, as it does the metal SrVO₃, and VO₂, whose ions really pair."], "caution": "Some of these results are doubtful; see the notes after them.", "structure": {"cell": {"a": 9.744, "b": 5.799, "c": 5.704, "beta": 124.89}, "sites": [["Ca", "4i", 0.2479, 0, 0.7145], ["Y", "2a", 0, 0, 0], ["W", "2d", 0, 0.5, 0.5], ["O", "4i", 0.2755, 0, 0.1556], ["O", "8j", 0.0689, 0.2596, 0.3327]], "relaxed_in": "r²SCAN+U (U = 3 eV on W)", "starting_structure": "a calculated one from the Alexandria database"}, "values": {"band_gap_eV": 1.45, "gap_type": "indirect", "least_direct_gap_eV": 1.56, "band_gap_with_spin_orbit_eV": null, "sizes_of_the_largest_moments_within_atomic_spheres_μB": {"W": 0.42}}, "ground_state": {"method": "r²SCAN+U", "program": "dft", "energy_above_hull_meV_per_atom": 83, "band_gap_eV": 1.54, "band_gap_with_spin_orbit_eV": 1.52, "magnetic_order": "antiferromagnetic"}, "notes_on_the_results": {"notes": ["HSE06 can hold up moments and open a false gap in a compound of a 4d or 5d metal that is really a metal, as many ruthenates and molybdates are.", "HSE06 with spin–orbit coupling isn't set up here for magnets. The change that the coupling makes in r²SCAN+U would leave a gap of 1.43 eV, but what it does to this partly filled shell there needn't hold in HSE06.", "The remaining notes are on the crystal's structure and ground state.", "The lowest calculated mixture of competing phases rests on the fitted energy of W, with which that metal's compounds are usually off by 0.1 eV for each of its atoms, and seldom by over 0.3. Alloys and other metal-rich compounds of W are left out in r²SCAN+U, and one of them might lower the mixture."]}, "run_times": {"this_property": ["HSE06 single point with band energies, 2 runs (20 atoms, 32 k-points, bands at 5 k-points, spin-polarised): 59 to 90 s each on 16 vCPUs (AMD EPYC).", "PBEsol+U single point, 2 runs (20 atoms, 12 k-points, spin-polarised): 11 to 13 s each on 4 vCPUs (Intel Xeon).", "PBEsol+U search for the lowest filling of the orbitals (20 atoms, 12 k-points, spin-polarised, light settings): 50 s on 4 vCPUs (Intel Xeon).", "Together these used 45 vCPU-minutes."]}}